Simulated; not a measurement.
{"formula": "YCoF6", "space_group": "C2", "property": "refractive index and optical absorption", "method": {"name": "r²SCAN+U by independent particles, moved to HSE06's gap, without excitons, local fields, phonons or spin–orbit coupling", "program": "dft", "known_error": "We have no test on magnets, and in our tests on 54 other crystals with direct gaps over 1.2 eV, it missed the refractive index measured below the gap by 3% on average."}, "notes": ["In a magnet one shift for all transitions is crude, and those within an ion's own shell, which colour many such crystals, are missing.", "The onsets share the error of HSE06's gap. In our tests on 44 magnetic insulators of 3d metals, HSE06 missed the measured gap, mostly an edge of absorption, by 0.7 eV on average, and was usually too wide.", "The remaining notes are on the crystal's structure and ground state.", "In our tests on five chlorides and bromides, the gap in r²SCAN with a U was up to 1.5 eV too narrow. We have tested no fluoride, whose gap may be several eV too narrow.", "r²SCAN+U can choose the wrong magnetic order, or give one to a crystal that really has none.", "With a U, an order of the d orbitals can distort a crystal far more than it really does."], "caution": "The crystal's structure or ground state is in some doubt; see the notes after the results.", "values": {"refractive_index_at_long_wavelengths": 1.53, "electronic_permittivity": 2.35, "refractive_index_at_589_nm": 1.55, "refractive_index_at_589_nm_by_polarisation": {"at 16° from a": 1.53, "at 18° from b": 1.55, "at 24° from c": 1.57}, "birefringence_at_long_wavelengths": 0.036, "birefringence_at_589_nm": 0.04, "abbe_number": 37, "onset_of_direct_absorption_at_1_per_μm_eV": 4.23, "onset_above_band_gap_eV": 0.08, "onset_of_direct_absorption_at_10_per_μm_eV": 5.09, "direct_absorption_at_589_nm_per_μm": 0, "efficiency_of_an_ideal_solar_cell_0.5_μm_thick_by_direct_absorption_percent": 0.0}, "structure": {"cell": {"a": 5.166, "b": 8.736, "c": 4.914, "beta": 90.02}, "sites": [["Y", "2a", 0, 0, 0], ["Co", "2b", 0, 0.3366, 0.5], ["F", "4c", 0.1414, 0.182, 0.7312], ["F", "4c", 0.1612, 0.4813, 0.7326], ["F", "4c", 0.199, 0.84, 0.7352]], "relaxed_in": "r²SCAN+U (U = 2.3 eV on Co)", "starting_structure": "a calculated one from the Alexandria database"}, "ground_state": {"method": "r²SCAN+U", "program": "dft", "energy_above_hull_meV_per_atom": 68, "magnetic_order": "antiferromagnetic"}, "notes_on_the_results": {"notes": ["Every transition is moved up by 1.62 eV, which makes the least direct gap 4.15 eV, as in HSE06. That is also its band gap, to within 0.02 eV.", "The transition across r²SCAN+U's least direct gap is forbidden or nearly so: its Kane energy 2|p|²/m is under 0.01 eV. No transition at that point up to 3.0 eV higher has a mean Kane energy of 1 eV.", "Some polarisation reaches 1 per μm at 4.20 eV, and at 4.60 eV all of them do, a spread of 0.40 eV. The first polarisation lies at 9° from b and the last at 33° from a, 81° apart. In between, the strongest absorption falls back to 0.33 per μm, at 4.36 eV.", "Up to 11 eV, the mean ε₂, smoothed by 0.1 eV, has 5 peaks, of which the lowest in energy and the most prominent are 1.5 at 5.3 eV, 0.79 at 6.9 eV, 1.7 at 8.1 eV and 0.79 at 9.2 eV.", "The remaining notes are on the crystal's structure and ground state.", "The crystal's relaxation began in space group P312 with 8 atoms in the primitive cell, and didn't keep that symmetry."]}, "run_times": {"this_property": ["HSE06 single point with band energies (16 atoms, 32 k-points, bands at 4 k-points, spin-polarised): 66 s on 16 vCPUs (AMD EPYC).", "r²SCAN+U single point with independent-particle optics (16 atoms, 168 k-points, 138 bands, k·p interpolation between the k-points, spin-polarised): 1.9 min on 16 vCPUs (AMD EPYC).", "r²SCAN+U single point with independent-particle optics (16 atoms, 168 k-points, 1 k-point for the optics, 46 empty bands, spin-polarised): 2.0 min on 16 vCPUs (AMD EPYC).", "Together these used 81 vCPU-minutes."]}}